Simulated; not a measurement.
{"material": "amorphous SiO₂/largely crystalline HfO₂ with an oxide layer of 75% Sr and 25% Mg", "family": "dipole layers between amorphous silica and largely crystalline hafnia", "design": {"dopant": "Mg", "codopant": "Sr", "share": 75}, "added_cations_1e14_per_cm2": {"Mg": 1.81, "Sr": 5.44}, "method": "Learned potentials made this structure. NEP89 quenched the two films, and PET-MAD relaxed them, and then, with every mass set to 25 u, melted the middle of the stack at 5000 K, held it at 3200 K for 4.5 ps, cooled it to 1400 K in 9 ps and then to 100 K, and relaxed it. r²SCAN at 500 eV (PAW, Γ point, dipole correction) then relaxed it for up to 12 steps, towards 0.12 eV/Å. Atoms tagged 0 stayed where the potentials put them, and those tagged 2 moved as one body. The undoped stacks' and crystalline oxides' values were calculated beforehand in the DFT code, with the same PAW files. A threshold shift is the vacuum step of a blank, which is the same stack with a layer of HfO₂, less this stack's.", "check_against_measurements": "This method missed its check: for six elements, differences between mean shifts were 0.32 V off, where 0.25 was allowed and predicting no change gives 0.44. That supports a large change's direction, and not its size. The other quantities are unchecked. Measured with Sr alone, in other stacks: the most negative of five caps of unknown dose (Kirsch et al., Applied Physics Letters, 2008), whose shifts were 0.25 to 0.6 V in size (Sivasubramani et al., VLSI Symposium 2007).", "limits": "There is no silicon channel, gate metal or fixed charge, and the layer was put at the interface by hand. The potentials have no explicit long-range electrostatics. PET-MAD's energies favour large dipoles more than r²SCAN's do, so it probably exaggerates differences between layers. The slab's free faces can set its gap. The melt's height is fixed by an assumed volume for each oxide, which the added thickness mostly repeats.", "note": "This is one small glass. Its step scatters from glass to glass by 0.6 to 1.2 V, depending on the layer, so only the mean of many is a prediction. A state's shares are as the DFT code divides it among the atoms, and another division would give other shares.", "zero_of_the_shifts": "The blank only adds HfO₂ to HfO₂, which should shift nothing, yet its vacuum step lies 0.26 ± 0.05 V from that of the stack with no layer, for an unknown cause. So the zero of these shifts is unsure by about that much, and those from the blank were mostly more negative than the measured ones.", "threshold_shift_of_all_cells_V": {"mean": -1.016, "standard_error": 0.078, "cells": 127, "mean_from_the_stack_with_no_layer": -0.744}, "r2SCAN": {"vacuum_step_hafnia_less_silica_eV": -0.247, "slab_gap_eV": 3.447, "highest_filled_state_shares": {"O": 0.95, "Si": 0.0, "Hf": 0.04, "Mg": 0.0, "Sr": 0.0}, "lowest_empty_state_shares": {"O": 0.66, "Si": 0.17, "Hf": 0.03, "Mg": 0.0, "Sr": 0.13}, "threshold_shift_V": -0.844, "largest_force_left_eV_per_angstrom": 0.282, "dopants": {"Mg": {"effective_coordination_number": 4.41, "oxygen_bond_angstrom": 1.984, "share_of_its_oxygens_on_Si": 0.12, "share_of_its_oxygens_on_Hf": 0.88}, "Sr": {"effective_coordination_number": 5.05, "oxygen_bond_angstrom": 2.574, "share_of_its_oxygens_on_Si": 0.46, "share_of_its_oxygens_on_Hf": 0.71}}, "Si_O_Si_bridges": 42, "oxygens_on_one_Si": 13, "O_O_bonds": 0}, "structure_from_the_learned_potentials": {"cell_angstrom": [10.5, 10.5, 29.0], "elements": "O O O Si O O Si Si O O O O O O Si O O Si Si O O O Si O O Si Si Si Si O O O Si Si O O O O O O O O O Si O Si O O O O O O Si Si Si O Si O Si O Si O O Si O Si Si O O O O O O O Hf Hf O O O Hf O O O Hf O Hf Hf O O O O Hf O Hf O O Hf O Hf O Hf O O Hf O Hf O O O O O O Hf O O O O Hf Hf Hf O O O O O Hf O Hf O O O Hf Hf Hf O O Hf O Hf O O O O O Mg Sr O O O O O Sr Sr Sr Sr O O Mg O Sr", "tags": "0101010001001100011110011111000000101000011100110011001110000000111100112121111221111222211111112111122221221222211122112221111212112112212211211111111111111111", "positions_angstrom": [[1.491, 1.993, 8.956], [3.062, 3.765, 10.721], [9.067, 2.102, 5.45], [2.443, 9.615, 11.601], [9.126, 8.83, 7.608], [0.549, 3.012, 14.769], [10.117, 4.784, 8.332], [3.852, 3.66, 6.619], [1.049, 8.034, 7.675], [5.67, 10.375, 11.426], [8.272, 7.332, 5.608], [5.706, 0.946, 8.177], [7.036, 2.203, 9.846], [0.278, 10.246, 8.731], [5.2, 6.271, 7.234], [8.322, 10.027, 5.413], [3.523, 3.583, 8.179], [0.607, 0.9, 9.75], [1.178, 3.835, 13.441], [0.832, 2.176, 17.383], [7.431, 8.382, 11.886], [2.605, 4.09, 5.707], [10.39, 8.672, 8.61], [3.435, 0.273, 12.299], [5.757, 8.278, 9.854], [9.705, 3.181, 11.051], [6.693, 3.132, 11.13], [3.114, 5.175, 16.339], [1.323, 4.971, 6.081], [8.034, 4.657, 5.804], [4.728, 7.453, 6.228], [4.507, 6.543, 8.681], [7.152, 0.854, 8.928], [3.943, 8.838, 6.524], [3.276, 8.627, 10.562], [4.949, 4.838, 6.529], [9.817, 4.493, 9.946], [9.481, 3.463, 7.628], [6.614, 1.457, 5.731], [8.233, 0.871, 7.709], [0.058, 4.29, 5.342], [7.595, 10.087, 9.816], [1.259, 0.097, 11.021], [4.204, 8.057, 9.339], [1.112, 4.947, 7.71], [1.286, 8.006, 6.062], [9.804, 1.739, 10.299], [3.847, 1.434, 9.967], [4.82, 10.1, 6.097], [6.773, 6.34, 7.495], [6.072, 4.6, 11.022], [9.953, 7.919, 9.945], [9.26, 3.594, 6.011], [5.319, 1.043, 6.587], [2.943, 2.77, 9.477], [1.709, 8.666, 12.641], [4.545, 1.028, 11.359], [9.29, 6.03, 7.692], [9.034, 8.709, 5.983], [0.013, 8.662, 5.334], [8.076, 6.075, 6.611], [2.578, 8.879, 5.674], [1.52, 6.485, 5.584], [8.101, 0.973, 6.086], [5.42, 2.314, 11.942], [0.562, 1.691, 15.824], [6.632, 9.264, 10.826], [3.277, 3.556, 16.421], [3.565, 8.89, 8.103], [4.25, 2.17, 6.191], [0.313, 3.12, 12.193], [8.22, 3.29, 11.796], [6.868, 5.539, 22.96], [6.601, 3.643, 16.862], [4.156, 5.776, 23.06], [4.062, 10.319, 19.156], [5.878, 0.561, 19.606], [0.415, 7.956, 14.873], [1.758, 0.587, 15.511], [4.273, 1.874, 23.099], [8.18, 0.425, 23.102], [9.748, 3.921, 18.923], [4.443, 3.676, 18.973], [9.624, 8.918, 19.213], [7.951, 1.354, 17.9], [6.938, 7.467, 22.273], [1.374, 3.732, 21.49], [5.234, 7.489, 23.492], [10.454, 3.657, 23.079], [8.338, 9.03, 14.927], [0.245, 8.757, 17.357], [6.134, 2.432, 18.372], [2.041, 5.532, 15.249], [9.303, 7.558, 16.163], [8.324, 1.521, 20.696], [3.25, 9.148, 17.722], [9.53, 9.247, 22.895], [2.599, 1.106, 19.568], [3.958, 5.654, 19.34], [0.078, 7.341, 19.793], [9.554, 1.943, 19.08], [7.996, 8.225, 23.666], [8.283, 6.35, 21.128], [9.146, 5.276, 22.653], [5.663, 2.123, 21.666], [7.508, 10.286, 16.303], [2.687, 2.283, 22.017], [4.866, 5.564, 21.245], [10.491, 0.131, 19.415], [2.302, 5.189, 22.496], [2.951, 0.166, 23.259], [8.455, 9.18, 21.184], [6.358, 4.045, 21.511], [4.384, 1.4, 17.649], [3.271, 9.615, 20.919], [2.478, 5.661, 17.775], [10.229, 6.936, 23.139], [4.146, 9.103, 22.729], [2.062, 6.929, 13.843], [1.819, 9.188, 16.247], [4.603, 3.824, 23.574], [5.464, 0.184, 23.219], [7.991, 3.464, 22.558], [3.129, 8.139, 15.186], [2.395, 6.524, 20.136], [0.578, 5.535, 18.925], [9.912, 6.096, 17.394], [9.357, 1.968, 22.436], [1.904, 3.918, 19.553], [0.178, 0.519, 23.046], [5.255, 6.866, 18.635], [4.251, 4.473, 12.397], [6.8, 0.284, 21.593], [2.782, 2.634, 18.22], [5.905, 9.151, 16.288], [2.849, 7.517, 22.955], [1.66, 0.387, 21.526], [9.6, 1.043, 15.632], [1.266, 6.994, 21.748], [5.771, 8.938, 21.326], [0.301, 2.055, 20.941], [0.092, 5.258, 21.073], [0.808, 8.963, 21.862], [6.943, 3.783, 19.683], [6.086, 5.033, 15.616], [4.392, 1.952, 14.975], [8.272, 8.578, 17.739], [6.698, 1.138, 15.164], [7.645, 6.342, 15.612], [5.51, 4.166, 13.943], [4.522, 5.974, 16.165], [7.656, 5.749, 18.486], [9.797, 9.177, 12.934], [7.916, 6.552, 10.114], [8.213, 2.935, 15.048], [3.732, 6.305, 12.819], [2.762, 3.442, 13.386], [4.614, 7.845, 16.994], [0.841, 5.392, 13.132], [6.199, 7.912, 14.242]]}, "structure_after_r2SCAN": {"cell_angstrom": [10.5, 10.5, 29.0], "elements": "O O O Si O O Si Si O O O O O O Si O O Si Si O O O Si O O Si Si Si Si O O O Si Si O O O O O O O O O Si O Si O O O O O O Si Si Si O Si O Si O Si O O Si O Si Si O O O O O O O Hf Hf O O O Hf O O O Hf O Hf Hf O O O O Hf O Hf O O Hf O Hf O Hf O O Hf O Hf O O O O O O Hf O O O O Hf Hf Hf O O O O O Hf O Hf O O O Hf Hf Hf O O Hf O Hf O O O O O Mg Sr O O O O O Sr Sr Sr Sr O O Mg O Sr", "tags": "0101010001001100011110011111000000101000011100110011001110000000111100112121111221111222211111112111122221221222211122112221111212112112212211211111111111111111", "positions_angstrom": [[1.491, 1.993, 8.956], [3.03, 3.788, 10.639], [9.067, 2.102, 5.45], [2.411, 9.686, 11.547], [9.126, 8.83, 7.608], [0.422, 3.072, 14.622], [10.117, 4.784, 8.332], [3.852, 3.66, 6.619], [1.049, 8.034, 7.675], [5.669, 10.377, 11.369], [8.272, 7.332, 5.608], [5.706, 0.946, 8.177], [7.045, 2.217, 9.81], [0.265, 10.25, 8.724], [5.2, 6.271, 7.234], [8.322, 10.027, 5.413], [3.523, 3.583, 8.179], [0.566, 0.932, 9.722], [1.126, 4.022, 13.414], [0.481, 1.97, 17.063], [7.398, 8.365, 11.843], [2.605, 4.09, 5.707], [10.39, 8.672, 8.61], [3.446, 0.294, 12.274], [5.742, 8.302, 9.804], [9.7, 3.195, 11.046], [6.663, 3.167, 11.066], [2.769, 5.051, 15.956], [1.323, 4.971, 6.081], [8.034, 4.657, 5.804], [4.728, 7.453, 6.228], [4.507, 6.543, 8.681], [7.152, 0.854, 8.928], [3.943, 8.838, 6.524], [3.265, 8.66, 10.556], [4.949, 4.838, 6.529], [9.812, 4.502, 9.932], [9.481, 3.463, 7.628], [6.614, 1.457, 5.731], [8.233, 0.871, 7.709], [0.058, 4.29, 5.342], [7.613, 10.089, 9.803], [1.279, 0.206, 10.982], [4.194, 8.058, 9.337], [1.112, 4.947, 7.71], [1.286, 8.006, 6.062], [9.761, 1.758, 10.262], [3.822, 1.42, 9.926], [4.82, 10.1, 6.097], [6.773, 6.34, 7.495], [6.056, 4.626, 10.875], [9.998, 7.892, 9.927], [9.26, 3.594, 6.011], [5.319, 1.043, 6.587], [2.922, 2.752, 9.446], [1.59, 8.791, 12.561], [4.553, 1.029, 11.301], [9.29, 6.03, 7.692], [9.034, 8.709, 5.983], [0.013, 8.662, 5.334], [8.076, 6.075, 6.611], [2.578, 8.879, 5.674], [1.52, 6.485, 5.584], [8.101, 0.973, 6.086], [5.405, 2.324, 11.85], [0.358, 1.647, 15.442], [6.63, 9.255, 10.777], [2.919, 3.446, 16.108], [3.565, 8.89, 8.103], [4.25, 2.17, 6.191], [0.324, 3.129, 12.144], [8.186, 3.317, 11.76], [6.512, 5.493, 22.584], [6.292, 3.545, 16.55], [3.8, 5.73, 22.684], [3.75, 10.237, 18.829], [5.593, 0.475, 19.212], [0.099, 7.949, 14.593], [1.585, 0.543, 15.185], [3.916, 1.828, 22.723], [7.824, 0.379, 22.726], [9.461, 3.834, 18.528], [4.119, 3.569, 18.649], [9.269, 8.885, 18.941], [7.687, 1.267, 17.511], [6.581, 7.421, 21.897], [1.017, 3.686, 21.114], [4.878, 7.443, 23.116], [10.097, 3.611, 22.703], [7.969, 9.025, 14.765], [-0.147, 8.79, 17.047], [5.823, 2.374, 18.062], [1.698, 5.315, 14.789], [8.973, 7.539, 15.882], [7.978, 1.472, 20.311], [2.862, 9.09, 17.445], [9.174, 9.201, 22.519], [2.302, 1.039, 19.235], [3.574, 5.538, 18.994], [-0.293, 7.29, 19.43], [9.275, 1.864, 18.722], [7.64, 8.179, 23.29], [7.927, 6.303, 20.752], [8.79, 5.23, 22.277], [5.307, 2.077, 21.29], [7.023, 10.134, 16.123], [2.33, 2.237, 21.641], [4.51, 5.518, 20.869], [10.218, 0.058, 19.172], [1.945, 5.143, 22.12], [2.594, 0.12, 22.883], [8.099, 9.134, 20.808], [6.002, 3.999, 21.135], [4.075, 1.32, 17.313], [2.915, 9.547, 20.551], [2.121, 5.631, 17.341], [9.873, 6.89, 22.763], [3.789, 9.057, 22.353], [1.784, 6.972, 13.516], [1.463, 9.155, 15.993], [4.247, 3.778, 23.198], [5.108, 0.138, 22.843], [7.635, 3.418, 22.182], [2.73, 7.944, 15.053], [2.018, 6.459, 19.737], [0.246, 5.485, 18.561], [9.592, 6.058, 17.048], [9.001, 1.922, 22.06], [1.622, 3.889, 19.173], [-0.178, 0.473, 22.67], [4.863, 6.728, 18.236], [4.162, 4.532, 12.242], [6.444, 0.238, 21.217], [2.454, 2.529, 17.897], [5.433, 9.022, 15.998], [2.493, 7.471, 22.579], [1.303, 0.341, 21.15], [9.491, 0.955, 14.934], [0.909, 6.948, 21.372], [5.414, 8.892, 20.95], [-0.048, 2.033, 20.567], [-0.268, 5.201, 20.683], [0.451, 8.917, 21.486], [6.624, 3.75, 19.326], [5.838, 5.0, 15.382], [4.078, 1.805, 14.719], [7.89, 8.503, 17.494], [6.363, 1.004, 14.902], [7.322, 6.343, 15.37], [5.509, 4.189, 13.665], [4.164, 5.832, 15.736], [7.32, 5.778, 18.215], [9.632, 9.671, 13.119], [8.095, 6.503, 10.321], [7.87, 2.803, 14.775], [3.576, 6.368, 12.649], [2.705, 3.525, 13.239], [4.13, 7.697, 16.645], [0.637, 5.474, 12.75], [5.897, 7.802, 13.953]]}, "run_times": ["melt and quench of 2 cells with the learned potential PET-MAD, 64 runs (160 atoms): 2,063 to 6,401 s each on 4 vCPUs (AMD EPYC, Intel Xeon).", "r²SCAN relaxation, 127 runs (160 atoms): 87 to 799 s each on 16 vCPUs (AMD EPYC, Intel Xeon).", "HSE06 single point, 4 runs (160 atoms): 402 to 529 s each on 16 vCPUs (AMD EPYC)."]}